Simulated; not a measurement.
{"formula": "FeNi12As3", "space_group": "P4/mmm", "property": "Bader charges", "method": {"name": "r²SCAN, with Bader's analysis of the density", "program": "our DFT code", "known_error": "In our tests on over 100 crystals, our DFT code's and VASP's mean charges of an element differed by 0.01 e in the median, and by about 0.3 e at most, in perchlorates, where our DFT code's match a calculation with all the electrons."}, "notes": ["Sites are numbered by element in the order of the structure's list, and are given only where an element's atoms differ by 0.05 e or more.", "A Bader charge is not an oxidation state: in a salt it's usually smaller, and in an alloy it also counts how the atoms share the space.", "Our own script averages the atoms' charges, and gives any maximum of the density on a bond between two like atoms of a non-metal or metalloid to those atoms.", "Electrons between the atoms, as in an electride, count as an atom's unless the density has a maximum there.", "The remaining notes are on the crystal's structure and ground state.", "r²SCAN puts the magnetic metals Cr, Fe and Co too low in energy beside many of their compounds, so one that has been made can seem unstable, most of all where that element is among its competing phases.", "r²SCAN can give a metal moments that are too large, or that the real one lacks, and can choose the wrong order."], "caution": "The crystal's structure or ground state is in some doubt; see the notes after the results.", "values": {"mean_charges_e": {"Fe": 0.55, "Ni": 0.01, "As": -0.21}, "charges_of_unlike_sites_e": {"Ni1": -0.13, "Ni2": 0.06, "Ni3": 0.05, "Ni4": -0.06, "Ni5": 0.07}, "mean_basin_volumes_Å3": {"Fe": 10.1, "Ni": 10.5, "As": 14.1}}, "structure": {"cell": {"a": 3.544, "c": 14.23}, "sites": [["Fe", "1a", 0, 0, 0], ["Ni", "1c", 0.5, 0.5, 0], ["Ni", "1d", 0.5, 0.5, 0.5], ["Ni", "2h", 0.5, 0.5, 0.2497], ["Ni", "4i", 0, 0.5, 0.122], ["Ni", "4i", 0, 0.5, 0.3744], ["As", "1b", 0, 0, 0.5], ["As", "2g", 0, 0, 0.2478]], "relaxed_in": "r²SCAN", "starting_structure": "a calculated one from the Alexandria database"}, "ground_state": {"method": "r²SCAN", "program": "our DFT code", "energy_above_hull_meV_per_atom": 59, "magnetic_order": "ferromagnetic", "kind_of_order_is_decided_in_this_method": false}, "notes_on_the_results": {"notes": ["The remaining notes are on the crystal's structure and ground state.", "The magnetic order is undecided, since the lowest states are too close to rank with confidence."]}, "run_times": {"this_property": ["Our DFT code, r²SCAN single point with Bader charges (16 atoms, 1,352 k-points, spin-polarised): 4.1 min on 16 vCPUs (Intel Xeon)."]}}